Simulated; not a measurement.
{"material": "amorphous SiO₂/largely crystalline HfO₂ with an oxide layer of 75% P and 25% In", "family": "dipole layers between amorphous silica and largely crystalline hafnia", "design": {"dopant": "P", "codopant": "In", "share": 25}, "added_cations_1e14_per_cm2": {"In": 1.81, "P": 5.44}, "method": "Learned potentials made this structure. NEP89 quenched the two films, and PET-MAD relaxed them, and then, with every mass set to 25 u, melted the middle of the stack at 5000 K, held it at 3200 K for 4.5 ps, cooled it to 1400 K in 9 ps and then to 100 K, and relaxed it. r²SCAN at 500 eV (PAW, Γ point, dipole correction) then relaxed it for up to 12 steps, towards 0.12 eV/Å. Atoms tagged 0 stayed where the potentials put them, and those tagged 2 moved as one body. The undoped stacks' and crystalline oxides' values were calculated beforehand in the DFT code, with the same PAW files. A threshold shift is the vacuum step of a blank, which is the same stack with a layer of HfO₂, less this stack's. In trials with P alone, no chain of bonds joined the silica to the hafnia in 3 of 16 cells. The shift of such a cell is that of two separate faces with the oxide between them, and not of a bonded gate stack.", "check_against_measurements": "This method missed its check: for six elements, differences between mean shifts were 0.32 V off, where 0.25 was allowed and predicting no change gives 0.44. That supports a large change's direction, and not its size. The other quantities are unchecked. No measured shift was compared for In. No measured shift was compared for P.", "limits": "There is no silicon channel, gate metal or fixed charge, and the layer was put at the interface by hand. The potentials have no explicit long-range electrostatics. PET-MAD's energies favour large dipoles more than r²SCAN's do, so it probably exaggerates differences between layers. The slab's free faces can set its gap. The melt's height is fixed by an assumed volume for each oxide, which the added thickness mostly repeats.", "note": "This is one small glass. Its step scatters from glass to glass by 0.6 to 1.2 V, depending on the layer, so only the mean of many is a prediction. A state's shares are as the DFT code divides it among the atoms, and another division would give other shares.", "zero_of_the_shifts": "The blank only adds HfO₂ to HfO₂, which should shift nothing, yet its vacuum step lies 0.26 ± 0.05 V from that of the stack with no layer, for an unknown cause. So the zero of these shifts is unsure by about that much, and those from the blank were mostly more negative than the measured ones.", "threshold_shift_of_all_cells_V": {"mean": -0.354, "standard_error": 0.098, "cells": 124, "mean_from_the_stack_with_no_layer": -0.081}, "r2SCAN": {"vacuum_step_hafnia_less_silica_eV": -0.868, "slab_gap_eV": 4.123, "highest_filled_state_shares": {"Si": 0.0, "O": 0.96, "Hf": 0.04, "P": 0.0, "In": 0.0}, "lowest_empty_state_shares": {"Si": 0.02, "O": 0.54, "Hf": 0.08, "P": 0.06, "In": 0.3}, "threshold_shift_V": -1.05, "largest_force_left_eV_per_angstrom": 0.081, "dopants": {"In": {"effective_coordination_number": 4.81, "oxygen_bond_angstrom": 2.108, "share_of_its_oxygens_on_Si": 0.1, "share_of_its_oxygens_on_Hf": 0.3}, "P": {"effective_coordination_number": 3.89, "oxygen_bond_angstrom": 1.537, "share_of_its_oxygens_on_Si": 0.05, "share_of_its_oxygens_on_Hf": 0.48}}, "Si_O_Si_bridges": 47, "oxygens_on_one_Si": 2, "O_O_bonds": 0}, "structure_from_the_learned_potentials": {"cell_angstrom": [10.5, 10.5, 30.0], "elements": "Si Si O O Si O Si O O O O O Si O O O Si O O O O Si O O Si O O O O O Si O O O O O O Si O O Si O O O Si O O O O O O Si O Si O O O Si O Si Si O Si Si Si Si Si O Si O Si O O O O Hf O Hf O O Hf O O Hf Hf Hf O Hf Hf O Hf O O O O O O O O Hf Hf O O O Hf Hf O Hf O O O O O Hf O O Hf Hf O O O Hf O O O O O Hf O O O Hf Hf O O O O Hf Hf Hf O O O O O O P P O O O O O P O O O O O In O P P O O In O P O O", "tags": "11101100101010010100111100111001100011101110011100100000011110100000011022212222111112112111122221212221221222112112221111211121112221221121212111111111111111111111111111", "positions_angstrom": [[9.748, 7.45, 11.653], [9.922, 4.52, 11.351], [9.49, 7.576, 10.047], [8.092, 8.083, 7.756], [0.2, 2.823, 9.073], [8.327, 7.759, 12.406], [3.524, 4.917, 7.781], [3.116, 3.634, 6.837], [1.772, 9.804, 10.269], [4.098, 6.416, 5.289], [4.248, 2.997, 11.395], [0.769, 2.7, 5.86], [1.401, 9.714, 11.856], [2.774, 8.664, 6.259], [2.64, 6.227, 7.422], [7.525, 1.468, 9.796], [5.498, 5.743, 5.922], [0.203, 4.217, 9.94], [1.29, 6.825, 5.334], [4.812, 10.078, 5.853], [3.885, 8.35, 10.596], [4.721, 3.527, 9.95], [10.376, 5.965, 11.965], [4.072, 0.431, 10.763], [6.309, 0.128, 6.048], [5.06, 5.32, 7.428], [5.584, 8.406, 12.544], [3.702, 8.163, 15.677], [3.518, 4.423, 9.315], [6.863, 2.955, 7.491], [2.055, 2.389, 6.816], [5.117, 2.219, 9.069], [2.755, 9.286, 12.68], [10.346, 6.828, 7.675], [1.585, 2.335, 8.375], [8.13, 5.674, 8.769], [0.839, 0.672, 12.371], [7.37, 0.672, 11.215], [6.13, 1.248, 12.067], [6.619, 6.899, 5.865], [10.148, 1.631, 11.748], [10.316, 1.664, 10.132], [6.695, 6.881, 10.652], [3.594, 10.123, 8.288], [2.75, 7.057, 6.028], [8.316, 4.702, 11.165], [6.033, 4.453, 10.033], [7.189, 9.584, 10.894], [6.418, 1.572, 5.288], [9.166, 7.465, 5.434], [8.727, 0.932, 12.063], [3.431, 10.082, 6.682], [10.021, 4.987, 5.923], [7.791, 7.989, 6.148], [2.642, 0.963, 6.318], [6.151, 4.342, 5.314], [6.517, 0.387, 7.633], [3.98, 8.288, 12.258], [0.302, 8.569, 12.118], [3.362, 9.794, 9.878], [4.516, 1.478, 11.938], [9.66, 3.036, 7.843], [7.274, 5.432, 10.147], [9.029, 7.041, 8.595], [10.364, 6.546, 6.064], [6.956, 3.012, 5.858], [6.589, 1.735, 8.518], [8.534, 3.008, 5.461], [9.867, 3.431, 6.269], [10.214, 3.186, 12.265], [6.936, 8.158, 11.633], [7.341, 9.453, 5.595], [6.015, 7.443, 24.706], [8.407, 9.192, 22.698], [3.207, 0.442, 24.653], [5.561, 4.012, 19.286], [5.686, 2.192, 22.895], [9.824, 0.438, 23.184], [6.014, 0.443, 24.706], [3.158, 9.193, 22.696], [0.376, 7.364, 19.377], [7.46, 3.951, 16.018], [9.85, 2.379, 19.307], [3.117, 2.143, 20.507], [0.828, 3.998, 18.797], [7.159, 9.192, 24.283], [9.624, 7.41, 20.989], [8.324, 2.27, 20.547], [4.573, 7.442, 23.179], [4.437, 5.744, 19.256], [3.309, 9.275, 20.611], [4.242, 10.285, 17.01], [7.256, 0.427, 19.806], [5.686, 5.692, 22.894], [3.157, 2.193, 22.696], [0.765, 0.439, 24.709], [3.157, 5.695, 22.697], [4.714, 2.119, 19.048], [8.455, 3.943, 24.658], [8.304, 5.594, 20.53], [1.911, 5.689, 24.284], [6.014, 3.943, 24.707], [0.436, 9.191, 22.896], [3.211, 5.723, 15.564], [7.16, 5.691, 24.284], [1.91, 2.19, 24.284], [9.75, 5.635, 19.087], [7.16, 2.191, 24.284], [0.765, 3.94, 24.712], [3.206, 3.942, 24.652], [5.517, 6.487, 14.927], [1.694, 5.892, 18.935], [8.407, 2.193, 22.699], [5.724, 7.347, 19.52], [1.88, 7.68, 20.64], [3.207, 7.442, 24.655], [9.823, 7.44, 23.184], [4.574, 3.943, 23.18], [1.838, 2.121, 18.922], [9.454, 3.98, 21.143], [6.911, 5.624, 18.831], [2.922, 5.744, 20.575], [0.435, 5.69, 22.897], [5.821, 7.63, 17.374], [1.869, 3.962, 20.602], [7.117, 7.395, 20.932], [0.434, 2.19, 22.899], [5.725, 0.467, 18.309], [4.338, 3.886, 20.976], [1.898, 0.204, 20.479], [0.767, 7.44, 24.709], [1.912, 9.189, 24.283], [9.823, 3.94, 23.185], [8.057, 7.474, 16.388], [8.456, 7.442, 24.658], [8.456, 0.441, 24.656], [4.958, 9.269, 19.321], [8.396, 9.214, 20.507], [4.574, 0.444, 23.181], [0.38, 0.663, 19.248], [5.685, 9.193, 22.893], [9.533, 0.456, 21.029], [8.407, 5.694, 22.699], [4.339, 7.446, 21.085], [6.996, 3.854, 20.685], [0.391, 1.948, 14.992], [7.384, 2.642, 16.796], [10.238, 2.034, 16.372], [2.357, 8.794, 17.829], [7.027, 9.847, 16.967], [8.647, 1.829, 16.259], [2.471, 4.146, 17.41], [3.616, 7.053, 13.406], [4.069, 6.868, 14.896], [2.2, 10.138, 15.631], [4.918, 4.457, 17.012], [3.462, 3.232, 15.305], [7.384, 2.894, 18.337], [4.301, 0.509, 21.135], [2.417, 1.499, 14.727], [10.05, 9.237, 19.158], [7.211, 8.385, 17.262], [3.069, 9.389, 16.632], [3.76, 1.244, 13.296], [7.647, 8.299, 18.763], [6.691, 5.76, 16.571], [6.191, 1.736, 16.597], [3.52, 4.302, 16.37], [10.442, 3.408, 16.979], [0.165, 0.833, 17.207]]}, "structure_after_r2SCAN": {"cell_angstrom": [10.5, 10.5, 30.0], "elements": "Si Si O O Si O Si O O O O O Si O O O Si O O O O Si O O Si O O O O O Si O O O O O O Si O O Si O O O Si O O O O O O Si O Si O O O Si O Si Si O Si Si Si Si Si O Si O Si O O O O Hf O Hf O O Hf O O Hf Hf Hf O Hf Hf O Hf O O O O O O O O Hf Hf O O O Hf Hf O Hf O O O O O Hf O O Hf Hf O O O Hf O O O O O Hf O O O Hf Hf O O O O Hf Hf Hf O O O O O O P P O O O O O P O O O O O In O P P O O In O P O O", "tags": "11101100101010010100111100111001100011101110011100100000011110100000011022212222111112112111122221212221221222112112221111211121112221221121212111111111111111111111111111", "positions_angstrom": [[9.752, 7.464, 11.648], [9.94, 4.546, 11.334], [9.491, 7.576, 10.042], [8.092, 8.083, 7.756], [0.207, 2.843, 9.066], [8.325, 7.747, 12.398], [3.524, 4.917, 7.781], [3.116, 3.634, 6.837], [1.793, 9.818, 10.223], [4.098, 6.416, 5.289], [4.251, 2.924, 11.385], [0.769, 2.7, 5.86], [1.42, 9.714, 11.805], [2.774, 8.664, 6.259], [2.64, 6.227, 7.422], [7.586, 1.479, 9.75], [5.498, 5.743, 5.922], [0.211, 4.248, 9.914], [1.29, 6.825, 5.334], [4.812, 10.078, 5.853], [3.88, 8.297, 10.466], [4.723, 3.514, 9.961], [10.395, 5.986, 11.957], [4.18, 0.348, 10.725], [6.309, 0.128, 6.048], [5.06, 5.32, 7.428], [5.589, 8.488, 12.432], [3.802, 8.124, 15.371], [3.527, 4.42, 9.318], [6.863, 2.955, 7.491], [2.055, 2.389, 6.816], [5.125, 2.215, 9.07], [2.778, 9.247, 12.582], [10.346, 6.828, 7.675], [1.585, 2.335, 8.375], [8.13, 5.674, 8.769], [0.93, 0.695, 12.312], [7.469, 0.668, 11.164], [6.236, 1.262, 11.996], [6.619, 6.899, 5.865], [10.214, 1.655, 11.741], [10.351, 1.686, 10.125], [6.701, 6.892, 10.625], [3.594, 10.123, 8.288], [2.75, 7.057, 6.028], [8.332, 4.723, 11.157], [6.031, 4.444, 10.072], [7.292, 9.583, 10.839], [6.418, 1.572, 5.288], [9.166, 7.465, 5.434], [8.809, 0.923, 12.038], [3.431, 10.082, 6.682], [10.021, 4.987, 5.923], [7.791, 7.989, 6.148], [2.642, 0.963, 6.318], [6.151, 4.342, 5.314], [6.517, 0.387, 7.633], [4.005, 8.282, 12.108], [0.284, 8.615, 12.079], [3.381, 9.773, 9.847], [4.624, 1.408, 11.888], [9.66, 3.036, 7.843], [7.273, 5.433, 10.146], [9.029, 7.041, 8.595], [10.364, 6.546, 6.064], [6.956, 3.012, 5.858], [6.589, 1.735, 8.518], [8.534, 3.008, 5.461], [9.867, 3.431, 6.269], [10.242, 3.214, 12.236], [6.966, 8.178, 11.589], [7.341, 9.453, 5.595], [6.262, 7.558, 24.243], [8.655, 9.307, 22.236], [3.455, 0.557, 24.19], [5.78, 4.109, 18.827], [5.934, 2.308, 22.432], [10.072, 0.554, 22.721], [6.262, 0.558, 24.243], [3.405, 9.309, 22.234], [0.65, 7.492, 18.916], [7.639, 4.034, 15.535], [10.027, 2.47, 18.877], [3.35, 2.235, 20.059], [1.005, 4.098, 18.443], [7.406, 9.307, 23.82], [9.873, 7.524, 20.523], [8.517, 2.375, 20.108], [4.82, 7.558, 22.716], [4.672, 5.852, 18.804], [3.538, 9.369, 20.158], [4.353, 10.324, 16.602], [7.478, 0.534, 19.321], [5.934, 5.807, 22.431], [3.404, 2.309, 22.234], [1.013, 0.554, 24.246], [3.404, 5.811, 22.234], [4.918, 2.212, 18.59], [8.703, 4.059, 24.195], [8.557, 5.714, 20.062], [2.158, 5.805, 23.821], [6.262, 4.059, 24.245], [0.683, 9.306, 22.433], [3.337, 5.679, 15.248], [7.407, 5.807, 23.821], [2.158, 2.305, 23.821], [9.974, 5.784, 18.609], [7.407, 2.307, 23.822], [1.012, 4.056, 24.249], [3.453, 4.057, 24.189], [5.623, 6.484, 14.564], [1.918, 5.976, 18.518], [8.654, 2.309, 22.237], [5.957, 7.452, 19.057], [2.118, 7.766, 20.226], [3.454, 7.558, 24.192], [10.07, 7.555, 22.721], [4.821, 4.059, 22.717], [2.013, 2.203, 18.535], [9.718, 4.106, 20.657], [7.144, 5.731, 18.366], [3.16, 5.848, 20.127], [0.682, 5.806, 22.434], [6.024, 7.719, 16.92], [2.113, 4.061, 20.185], [7.361, 7.523, 20.459], [0.682, 2.306, 22.436], [5.929, 0.557, 17.854], [4.58, 3.985, 20.517], [2.128, 0.283, 20.05], [1.014, 7.555, 24.246], [2.159, 9.304, 23.82], [10.07, 4.055, 22.722], [8.227, 7.592, 15.875], [8.704, 7.558, 24.196], [8.704, 0.556, 24.194], [5.194, 9.369, 18.864], [8.627, 9.299, 20.032], [4.822, 0.559, 22.718], [0.576, 0.761, 18.86], [5.933, 9.308, 22.43], [9.744, 0.555, 20.578], [8.654, 5.81, 22.236], [4.587, 7.555, 20.622], [7.237, 3.977, 20.224], [0.548, 2.031, 14.632], [7.542, 2.74, 16.335], [10.393, 2.138, 16.007], [2.564, 8.782, 17.562], [7.178, 9.945, 16.486], [8.819, 1.925, 15.844], [2.714, 4.158, 17.136], [3.66, 6.978, 13.124], [4.17, 6.827, 14.593], [2.236, 10.053, 15.368], [5.137, 4.482, 16.615], [3.613, 3.2, 15.01], [7.556, 3.009, 17.868], [4.545, 0.605, 20.669], [2.532, 1.454, 14.556], [10.275, 9.343, 18.709], [7.4, 8.488, 16.779], [3.204, 9.368, 16.311], [3.948, 1.058, 13.255], [7.88, 8.412, 18.266], [6.918, 5.847, 16.136], [6.357, 1.831, 16.13], [3.714, 4.284, 16.051], [10.627, 3.51, 16.599], [0.323, 0.933, 16.83]]}, "run_times": ["melt and quench of 2 cells with the learned potential PET-MAD, 64 runs (170 atoms): 2,141 to 4,055 s each on 4 vCPUs (AMD EPYC, Intel Xeon).", "r²SCAN relaxation, 128 runs (170 atoms): 120 to 1,456 s each on 16 vCPUs (AMD EPYC, Intel Xeon).", "HSE06 single point, 4 runs (170 atoms): 403 to 1,291 s each on 16 vCPUs (AMD EPYC, Intel Xeon)."]}